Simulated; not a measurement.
{"formula": "RbClO3", "space_group": "R3m", "property": "relaxed structure and ground state", "method": {"name": "r²SCANh", "program": "dft", "in_general": "The crystal is relaxed with density functional theory in a plane-wave PAW code, using r²SCANh, a hybrid of r²SCAN with a tenth of exact exchange, with spin. DFT starts from a learned potential's guess (PET-MAD or PET-OMat) where that lies near the starting structure, and from the starting structure too where the guess goes far. A few collinear magnetic orders are tried wherever a moment survives, and the relaxation keeps the starting symmetry unless such an order lowers it. All this is at 0 K, for perfectly ordered crystals, without zero-point energy, spin–orbit coupling, a Hubbard U or long-range dispersion forces. Here r²SCAN relaxes each crystal first and searches its magnetic orders. r²SCANh then relaxes it again on a coarser k-mesh, and its energy is corrected to the usual mesh by the change that r²SCAN shows between the two. That leaves an error of about 2 meV per atom in an insulator, and up to 20 in a metal. Where both functionals give a crystal no moments and a gap of over 0.15 eV, and r²SCAN shows that the coarser mesh displaces its structure, that is corrected in the same way."}, "structure": {"cell": {"a": 6.075, "c": 8.092}, "sites": [["Rb", "3a", 0, 0, 0], ["Cl", "3a", 0, 0, 0.4676], ["O", "9b", 0.1306, 0.8694, 0.3975]], "relaxed_in": "r²SCANh", "starting_structure": "a measured one from the Crystallography Open Database", "before_relaxation": {"space_group": "R3m", "cell": {"a": 6.092, "c": 8.173}, "sites": [["Rb", "3a", 0, 0, 0], ["Cl", "3a", 0, 0, 0.4668], ["O", "9b", 0.1296, 0.8704, 0.3981]]}}, "values": {"volume_Å3_per_atom": 17.25, "density_g_per_cm3": 3.25, "formation_energy_eV_per_atom": -0.786, "band_gap_eV": 6.66, "least_direct_gap_eV": 6.66, "magnetic_order": "none"}, "measured": ["Measured at an unlisted temperature: a = 6.092 Å and c = 8.173 Å (Brunton, Materials Research Bulletin 8, 791, 1973; COD 1524107). The relaxed volume is 1.5% smaller. In the measured cell, the relaxed fractional coordinates put every atom within 0.02 Å of its measured place."], "notes_on_the_results": {"notes": ["Relaxed RbClO₃: space group R3m, 5 atoms in the primitive cell, 17.25 Å³ per atom, 3.25 g/cm³", "Neighbours: Rb has 12 O (3 at 3.05, 6 at 3.11 and 3 at 3.50 Å) [distorted RbO₁₂ cuboctahedron]. Cl has 3 O at 1.49 Å. O has 1 Cl at 1.49 Å and 4 Rb (1 at 3.05, 2 at 3.11 and 1 at 3.50 Å). The shortest Rb–Cl distance is 3.67 Å.", "Formation energy: −0.786 eV per atom, from bcc Rb (space group Im-3m), Cl₂ molecules and O₂ molecules.", "Magnetism: no moments.", "r²SCAN had relaxed the crystal to 17.30 Å³ per atom.", "Band gap (r²SCANh): 6.66 eV, direct, at the zone-boundary point k = (0, 0, 1.5). On this structure r²SCAN's gap is 5.76 eV, and direct. Here k is in the reciprocal axes of the conventional cell."]}, "run_times": {"this_calculation": ["r²SCAN single point, 4 runs (5 atoms): from 4 s (32 k-points) to 7 s (500 k-points) on 4 vCPUs (Intel Xeon), summing to 24 s.", "r²SCAN relaxation (5 atoms, 108 k-points, 5 steps): 6 s on 4 vCPUs (Intel Xeon).", "r²SCANh relaxation (5 atoms, 32 k-points, 6 steps): 7 s on 16 vCPUs (AMD EPYC).", "r²SCAN single point with band energies, 2 runs (5 atoms, 108 k-points): 4 s (bands at 3 k-points) and 8 s (bands at 101 k-points) on 4 vCPUs (Intel Xeon).", "r²SCANh single point (5 atoms, 54 k-points): 14 s on 16 vCPUs (Intel Xeon).", "Together these used 8.4 vCPU-minutes."]}}